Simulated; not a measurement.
{"formula": "La2RuGe3", "space_group": "Fmmm", "property": "Bader charges", "method": {"name": "r²SCAN, with Bader's analysis of the density", "program": "our DFT code", "known_error": "In our tests on over 100 crystals, our DFT code's and VASP's mean charges of an element differed by 0.01 e in the median, and by about 0.3 e at most, in perchlorates, where our DFT code's match a calculation with all the electrons."}, "notes": ["Sites are numbered by element in the order of the structure's list, and are given only where an element's atoms differ by 0.05 e or more.", "A Bader charge is not an oxidation state: in a salt it's usually smaller, and in an alloy it also counts how the atoms share the space.", "Our own script averages the atoms' charges, and gives any maximum of the density on a bond between two like atoms of a non-metal or metalloid to those atoms.", "Electrons between the atoms, as in an electride, count as an atom's unless the density has a maximum there."], "structure": {"cell": {"a": 8.688, "b": 8.605, "c": 14.791}, "sites": [["La", "8f", 0.25, 0.25, 0.25], ["La", "8g", 0.2416, 0, 0], ["Ru", "8i", 0, 0, 0.1662], ["Ge", "8i", 0, 0, 0.3301], ["Ge", "16m", 0, 0.2462, 0.0852]], "relaxed_in": "r²SCAN", "starting_structure": "a calculated one from the Alexandria database"}, "values": {"mean_charges_e": {"La": 1.53, "Ru": -0.97, "Ge": -0.69}, "charges_of_unlike_sites_e": {"Ge1": -0.64, "Ge2": -0.72}, "mean_basin_volumes_Å3": {"La": 22.6, "Ru": 24.2, "Ge": 23.0}}, "ground_state": {"method": "r²SCAN", "program": "our DFT code", "energy_above_hull_meV_per_atom": 67, "magnetic_order": "none"}, "run_times": {"this_property": ["Our DFT code, r²SCAN single point with Bader charges (12 atoms, 360 k-points): 16 s on 16 vCPUs (AMD EPYC)."]}}